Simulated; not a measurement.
{"formula": "Fr3KCl4", "space_group": "Cmmm", "property": "electric field gradients and quadrupole couplings", "method": {"name": "r²SCAN+rVV10", "program": "dft", "known_error": "In our tests on 74 crystals, 83 quadrupole couplings of various elements lay typically 10% from the measured ones, and within 25% four times in five, though small ones can be far off."}, "notes": ["The gradients are for atoms at rest. Vzz is the tensor's principal value of largest size. A coupling is the size of eQVzz/h, for the isotope's tabulated quadrupole moment Q (Stone, IAEA, INDC(NDS)-0833, 2021). A site's number counts its element's sites in the structure's order.", "We haven't compared a gradient at Fr1 and Fr2 with measurement, so the known error doesn't cover it.", "The values leave out spin–orbit coupling.", "The remaining notes are on the crystal's structure and ground state.", "Nearly all the compounds of Fr from which the hull is built are copies of like elements' compounds, so a missing competing phase is likelier than usual.", "The gap of a halide in r²SCAN+rVV10 is typically 25 to 35% too narrow, by our tests.", "With spin–orbit coupling a gap in r²SCAN+rVV10 is usually too narrow, so it needn't be nearer the real one than the gap without."], "caution": "Some of these results are doubtful; see the notes after them.", "structure": {"cell": {"a": 9.797, "b": 13.759, "c": 4.837}, "sites": [["Fr", "2a", 0, 0, 0], ["Fr", "4f", 0.25, 0.25, 0.5], ["K", "2b", 0.5, 0, 0], ["Cl", "4h", 0.2724, 0, 0.5], ["Cl", "4i", 0, 0.264, 0]], "relaxed_in": "r²SCAN+rVV10", "starting_structure": "a guess, made by putting other elements into another crystal's structure, with its cell estimated from like compounds, by learned potentials and a fit to DFT's volumes"}, "values": {"sites": {"Fr1": {"Vzz_1e21_V_per_m2": -7.51, "asymmetry": 0.58}, "Fr2": {"Vzz_1e21_V_per_m2": -11.4, "asymmetry": 0.81}, "K": {"Vzz_1e21_V_per_m2": 0.52, "asymmetry": 0.12, "isotope": "39K", "quadrupole_coupling_size_MHz": 0.76, "highest_NQR_line_MHz": 0.381}, "Cl1": {"Vzz_1e21_V_per_m2": -1.64, "asymmetry": 0.13, "Vzz_axis": "along b (towards a neighbouring Fr)", "isotope": "35Cl", "quadrupole_coupling_size_MHz": 3.24, "highest_NQR_line_MHz": 1.63}, "Cl2": {"Vzz_1e21_V_per_m2": 1.66, "asymmetry": 0.1, "Vzz_axis": "along b (along its bonds to Fr and K)", "isotope": "35Cl", "quadrupole_coupling_size_MHz": 3.27, "highest_NQR_line_MHz": 1.64}}}, "ground_state": {"method": "r²SCAN+rVV10", "program": "dft", "energy_above_hull_meV_per_atom": 60, "magnetic_order": "none"}, "notes_on_the_results": {"notes": ["By Löwdin's projections, Cl1's p orbital along the axis of Vzz holds 1.94 electrons, and the two across it 1.94 each on average; Cl2's p orbital along the axis of Vzz holds 1.93 electrons, and the two across it 1.94 each on average. These counts move charge from anions to cations, so they compare only between sites with like neighbours, and to about 0.03 electron. In our tests an imbalance of under 0.2 electron followed the gradient poorly.", "Where the asymmetry is near 1, Vzz's sign and axis say little."]}, "run_times": {"this_property": ["r²SCAN+rVV10 single point with electric field gradients (8 atoms, 120 k-points): 29 s on 4 vCPUs (Intel Xeon).", "r²SCAN+rVV10 single point (8 atoms, 120 k-points): 37 s on 4 vCPUs (Intel Xeon).", "Together these used 4.4 vCPU-minutes."]}}